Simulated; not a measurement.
{"formula": "Ag5Fe2F12", "space_group": "C2/m", "property": "Bader charges", "method": {"name": "r²SCAN+U (U = 2.5 eV on Fe), with Bader's analysis of the density", "program": "our DFT code", "known_error": "In our tests on over 100 crystals, our DFT code's and VASP's mean charges of an element differed by 0.01 e in the median, and by about 0.3 e at most, in perchlorates, where our DFT code's match a calculation with all the electrons."}, "notes": ["Sites are numbered by element in the order of the structure's list, and are given only where an element's atoms differ by 0.05 e or more.", "A Bader charge is not an oxidation state: in a salt it's usually smaller, and in an alloy it also counts how the atoms share the space.", "Our own script averages the atoms' charges, and gives any maximum of the density on a bond between two like atoms of a non-metal or metalloid to those atoms.", "The remaining notes are on the crystal's structure and ground state.", "r²SCAN+U can choose the wrong magnetic order, or give one to a crystal that really has none."], "caution": "The crystal's structure or ground state is in some doubt; see the notes after the results.", "values": {"mean_charges_e": {"Ag": 0.9, "Fe": 2.11, "F": -0.73}, "charges_of_unlike_sites_e": {"Ag1": 1.18, "Ag2": 0.82, "Ag3": 0.84, "F1": -0.75, "F2": -0.75, "F3": -0.7, "F4": -0.73}, "mean_basin_volumes_Å3": {"Ag": 18.4, "Fe": 7.4, "F": 13.8}}, "structure": {"cell": {"a": 12.744, "b": 6.133, "c": 7.426, "beta": 108.82}, "sites": [["Ag", "2a", 0, 0, 0], ["Ag", "4i", 0.2891, 0, 0.0987], ["Ag", "4i", 0.3011, 0, 0.6925], ["Fe", "4h", 0, 0.2512, 0.5], ["F", "4i", 0.0042, 0, 0.669], ["F", "4i", 0.4966, 0, 0.3227], ["F", "8j", 0.1317, 0.2344, 0.0583], ["F", "8j", 0.1553, 0.2645, 0.5774]], "relaxed_in": "r²SCAN+U (U = 2.5 eV on Fe)", "starting_structure": "a calculated one from the Alexandria database"}, "ground_state": {"method": "r²SCAN+U", "program": "our DFT code", "energy_above_hull_meV_per_atom": 52, "magnetic_order": "antiferromagnetic"}, "notes_on_the_results": {"notes": ["The remaining notes are on the crystal's structure and ground state.", "The crystal has moments on Ag, which has no U, and in our tests on such compounds the gap in r²SCAN+U was typically a third of HSE06's."]}, "run_times": {"this_property": ["Our DFT code, r²SCAN+U single point with Bader charges (38 atoms, 90 k-points, spin-polarised): 87 s on 16 vCPUs (AMD EPYC)."]}}